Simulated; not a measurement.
{"formula": "Mg6PdAg3", "space_group": "P2_1/m", "property": "relaxed structure and formation energy", "method": {"name": "r²SCAN", "program": "dft", "known_error": "On alloys and other crystals with few anions or none in our tests, it missed measured formation enthalpies by 0.05 eV per atom and volumes by 1.5% on average. Its competing phases and elements may have used any of our builds. Put on one zero, their energies agreed within 0.13 meV per atom in nine of ten, but about one magnetic run in fifty ended in another state."}, "notes": ["A learned potential took the relaxation's first steps, and DFT finished it. No distortion of lower symmetry was looked for, except any that an order of spins or orbitals brings, so the crystal may be unstable against one.", "The hull is built from a list of measured and predicted phases of these elements, in the same method. Most of those were relaxed by a learned potential and then loosely by DFT, which in a few left the potential's cell as it was.", "In our tests the cohesive energies of 22 transition metals missed by 0.4 eV per atom on average, and a compound carries its elements' errors in proportion.", "The states at the Fermi level are averaged over about 0.1 eV.", "A label such as Mg1 counts that element's sites, in the structure's order.", "The formation energy is relative to hcp Mg, fcc Pd (ferromagnetic in r²SCAN, unlike the real metal; the moments lower that metal by about 10 meV per Pd atom) and fcc Ag.", "Our list of phases has no other structure of this formula, so none was compared."], "structure": {"cell": {"a": 8.146, "b": 4.646, "c": 9.939, "beta": 105.08}, "sites": [["Mg", "2e", 0.0381, 0.25, 0.4038], ["Mg", "2e", 0.2677, 0.25, 0.9952], ["Mg", "2e", 0.3518, 0.25, 0.2997], ["Mg", "2e", 0.4332, 0.25, 0.6084], ["Mg", "2e", 0.647, 0.25, 0.1826], ["Mg", "2e", 0.8569, 0.25, 0.8138], ["Pd", "2e", 0.5556, 0.25, 0.8882], ["Ag", "2e", 0.1444, 0.25, 0.7045], ["Ag", "2e", 0.7412, 0.25, 0.5103], ["Ag", "2e", 0.9555, 0.25, 0.1046]], "relaxed_in": "r²SCAN", "before_relaxation": {"source": "a calculated one from the Alexandria database", "space_group": "P2_1/m", "cell": {"a": 8.253, "b": 4.671, "c": 10.01, "beta": 105.39}, "sites": [["Mg", "2e", 0.038, 0.25, 0.4045], ["Mg", "2e", 0.2697, 0.25, 0.9951], ["Mg", "2e", 0.3511, 0.25, 0.2996], ["Mg", "2e", 0.4334, 0.25, 0.6078], ["Mg", "2e", 0.6453, 0.25, 0.1826], ["Mg", "2e", 0.8585, 0.25, 0.8136], ["Pd", "2e", 0.5572, 0.25, 0.8864], ["Ag", "2e", 0.1457, 0.25, 0.7047], ["Ag", "2e", 0.7415, 0.25, 0.5109], ["Ag", "2e", 0.9533, 0.25, 0.1048]]}}, "values": {"formation_energy_eV_per_atom": -0.273, "energy_above_hull_meV_per_atom": 23, "cohesive_energy_eV_per_atom": 2.57, "band_gap_eV": 0.0, "states_at_fermi_level_per_eV_per_atom": 0.28, "unenhanced_sommerfeld_coefficient_mJ_per_K2_per_mol_of_atoms": 0.66, "density_g_per_cm3": 5.27, "volume_Å3_per_atom": 18.16, "magnetic_order": "none", "dimensions_of_bonding": 3, "is_polar": false, "nearest_neighbours_Å": {"Mg–Pd": 2.7, "Mg–Ag": 2.76, "Mg–Mg": 2.91}, "neighbours": {"Mg1": "7 Ag at 2.82 to 2.93 Å and 7 Mg at 3.00 to 3.43 Å", "Mg2 and Mg5": "4 Ag at 2.80 to 3.15 Å, 3 Pd at 2.82 to 2.83 Å and 7 Mg at 2.92 to 3.37 Å", "Mg3": "8 Mg at 2.91 to 3.00 Å, 2 Pd at 3.19 Å and 4 Ag (2 at 3.21 and 2 at 3.31 Å)", "Mg4": "1 Pd at 2.70 Å, 4 Ag (1 at 2.76, 2 at 2.82 and 1 at 2.92 Å) and 6 Mg at 2.91 to 3.33 Å", "Mg6": "1 Pd at 2.74 Å, 5 Ag at 2.78 to 2.92 Å and 8 Mg (2 at 2.93 and 6 at 3.32 to 3.52 Å)", "Pd": "10 Mg (8 at 2.70 to 2.83 and 2 at 3.19 Å)", "Ag1": "8 Mg at 2.76 to 2.92 Å and 5 Ag (2 at 3.23, 1 at 3.35 and 2 at 3.44 Å)", "Ag2": "11 Mg at 2.82 to 3.31 Å and 3 Ag (1 at 3.35 and 2 at 3.44 Å)", "Ag3": "9 Mg at 2.78 to 3.31 Å and 4 Ag (2 at 3.23 and 2 at 3.32 Å)"}, "shortest_distances_of_other_pairs_Å": {"Pd–Ag": 3.37, "Pd–Pd": 3.49}, "lowest_mixture_of_other_formulas": [{"formula": "Mg4PdAg", "space_group": "F-43m", "share_of_atoms": 0.6, "formation_energy_eV_per_atom": -0.352, "structure_is_by_analogy": true}, {"formula": "MgAg", "space_group": "Pm-3m", "share_of_atoms": 0.4, "formation_energy_eV_per_atom": -0.211, "structure_is_from": "the Materials Project"}], "energy_above_that_mixture_meV_per_atom": 23}, "notes_on_the_results": {"notes": ["No lower state came from starting with parallel spins."]}, "run_times": {"relaxation_and_ground_state": ["The learned potential PET-MAD, first guess at the structure, which DFT may not use (20 atoms): 12 s on 4 vCPUs (AMD EPYC).", "r²SCAN single point (20 atoms, 30 k-points, spin-polarised): 33 s on 4 vCPUs (Intel Xeon).", "r²SCAN single point, 4 runs (20 atoms): from 7 s (96 k-points, light settings) to 29 s (240 k-points) on 16 vCPUs, summing to 64 s.", "r²SCAN relaxation, 2 runs (20 atoms): 16 s (120 k-points, 5 steps) and 80 s (240 k-points, 6 steps) on 16 vCPUs.", "r²SCAN single point with band energies (20 atoms, 120 k-points, bands at 192 k-points): 36 s on 16 vCPUs (Intel Xeon).", "Together these used 55 vCPU-minutes."]}}